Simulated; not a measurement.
{"series": "GaN with 6 Li on cation sites and 6 X on cation sites, in a cell of 48 formula units, stress-free", "what_changes": "the element X", "about": "These values are gathered from the members' own records, and the series may have further members that aren't given here. A pair of members is compared in the methods that have both. The methods disagree on it if two put it in opposite orders, each by more than any stated margin, and it's otherwise too close to tell if one is within that margin. Signs are counted likewise. A percentage is null where the mean size is within the margin. Agreement between methods doesn't show that they're right.", "quantities": [{"quantity": "the rock salt phase's energy over the wurtzite phase's, in meV per formula unit", "methods_and_checks": ["DFT, from structures that the learned potential PET-MAD proposed. Each semilocal functional has its own relaxations, and any other method is a single point on those of r²SCAN+rVV10. Rock salt's cations are always quasi-random. The nearest checks against measurements follow, for r²SCAN+rVV10. The dopant's share past which rock salt is lower than wurtzite, against where it first appears in films: 33% off on 4 values (mark 25%). This missed our marks. It's 49% against 35 to 40% in AlScN, 37% against 58% in ZnMgO, and 19% against 30% in AlCrN."], "members": [{"member": "Nb", "r²SCAN+rVV10": 389.6, "r²SCAN": 440.3, "PBEsol": 362.6, "LDA": 361.1, "HSE06": 441.6}, {"member": "Ta", "r²SCAN+rVV10": 372.5, "r²SCAN": 424.1, "PBEsol": 349.3, "LDA": 349.6, "HSE06": 422.0}, {"member": "P", "note": "Its own record lists a doubt. In r²SCAN, the rock salt phase distorted past our own limit of 0.40 Å rms.", "r²SCAN+rVV10": 599.0, "PBEsol": 544.4, "LDA": 546.1, "HSE06": 653.1}], "agreement": {"margin": 2.0, "all methods": {"on_each_member's_sign": {"agree": 3, "disagree": 0}, "on_each_pair's_order": {"agree": 3, "disagree": 0}}, "PBEsol against r²SCAN+rVV10": {"on_each_member's_sign": {"agree": 3, "disagree": 0}, "on_each_pair's_order": {"agree": 3, "disagree": 0}, "mean_difference": -34.9, "mean_absolute_difference_as_percent_of_the_mean_size": 7.7, "mean_absolute_difference_in_changes_between_members_as_percent_of_their_mean_size": 13.9}, "LDA against r²SCAN+rVV10": {"on_each_member's_sign": {"agree": 3, "disagree": 0}, "on_each_pair's_order": {"agree": 3, "disagree": 0}, "mean_difference": -34.8, "mean_absolute_difference_as_percent_of_the_mean_size": 7.7, "mean_absolute_difference_in_changes_between_members_as_percent_of_their_mean_size": 13.2}, "HSE06 against r²SCAN+rVV10": {"on_each_member's_sign": {"agree": 3, "disagree": 0}, "on_each_pair's_order": {"agree": 3, "disagree": 0}, "mean_difference": 51.9, "mean_absolute_difference_as_percent_of_the_mean_size": 11.4, "mean_absolute_difference_in_changes_between_members_as_percent_of_their_mean_size": 2.0}, "r²SCAN against r²SCAN+rVV10": {"on_each_member's_sign": {"agree": 2, "disagree": 0}, "on_each_pair's_order": {"agree": 1, "disagree": 0}, "mean_difference": 51.2, "mean_absolute_difference_as_percent_of_the_mean_size": 13.4, "mean_absolute_difference_in_changes_between_members_as_percent_of_their_mean_size": 5.3}}}, {"quantity": "the wurtzite phase's gap, in eV", "methods_and_checks": ["DFT, from structures that the learned potential PET-MAD proposed. Each semilocal functional has its own relaxations, and any other method is a single point on those of r²SCAN+rVV10. The gap counts a defect's level. The nearest checks against measurements follow. The HSE06 gap, against AlScN, AlBN, AlYN and ZnMgO films: 12% off on 13 values (mark 10%); the changes are 39% off; 7 of 8 go the right way. This missed our marks."], "members": [{"member": "Nb", "r²SCAN+rVV10": 0.39, "r²SCAN": 0.4, "PBEsol": 0.23, "LDA": 0.18, "HSE06": 1.07}, {"member": "Ta", "r²SCAN+rVV10": 0.75, "r²SCAN": 0.77, "PBEsol": 0.52, "LDA": 0.45, "HSE06": 1.46}, {"member": "P", "r²SCAN+rVV10": 1.43, "r²SCAN": 1.43, "PBEsol": 1.03, "LDA": 1.19, "HSE06": 2.31}], "agreement": {"margin": 0.03, "all methods": {"on_each_member's_sign": {"agree": 3, "disagree": 0}, "on_each_pair's_order": {"agree": 3, "disagree": 0}}, "r²SCAN against r²SCAN+rVV10": {"on_each_member's_sign": {"agree": 3, "disagree": 0}, "on_each_pair's_order": {"agree": 3, "disagree": 0}, "mean_difference": 0.01, "mean_absolute_difference_as_percent_of_the_mean_size": 1.2, "mean_absolute_difference_in_changes_between_members_as_percent_of_their_mean_size": 1.9}, "PBEsol against r²SCAN+rVV10": {"on_each_member's_sign": {"agree": 3, "disagree": 0}, "on_each_pair's_order": {"agree": 3, "disagree": 0}, "mean_difference": -0.263, "mean_absolute_difference_as_percent_of_the_mean_size": 30.7, "mean_absolute_difference_in_changes_between_members_as_percent_of_their_mean_size": 23.1}, "LDA against r²SCAN+rVV10": {"on_each_member's_sign": {"agree": 3, "disagree": 0}, "on_each_pair's_order": {"agree": 3, "disagree": 0}, "mean_difference": -0.25, "mean_absolute_difference_as_percent_of_the_mean_size": 29.2, "mean_absolute_difference_in_changes_between_members_as_percent_of_their_mean_size": 8.7}, "HSE06 against r²SCAN+rVV10": {"on_each_member's_sign": {"agree": 3, "disagree": 0}, "on_each_pair's_order": {"agree": 3, "disagree": 0}, "mean_difference": 0.757, "mean_absolute_difference_as_percent_of_the_mean_size": 88.3, "mean_absolute_difference_in_changes_between_members_as_percent_of_their_mean_size": 19.2}}}, {"quantity": "the barrier to uniform reversal by the layered hexagonal structure, in meV per formula unit", "methods_and_checks": ["DFT, from structures that the learned potential PET-MAD proposed. Each semilocal functional has its own relaxations, and any other method is a single point on those of r²SCAN+rVV10. A barrier is its top over the starting state, so it leaves out the larger climb from any lower structure on the way. Barriers have no measured values. The nearest checks against measurements follow, for r²SCAN+rVV10. The steepest slope of a uniform reversal's energy against its polarisation, in stress-free cells, against alloy films' coercive fields: 4.0 times as large on 9 values (mark 50%). This missed our marks. In clamped AlScN it's 6 times. Films switch by nuclei and moving walls. That slope's relative changes, against those of coercive fields: the changes are 39% off; 12 of 14 go the right way. This met our marks."], "members": [{"member": "Nb", "r²SCAN+rVV10": 209.2, "r²SCAN": 216.2, "PBEsol": 194.5, "LDA": 200.3, "HSE06": 210.9}, {"member": "Ta", "r²SCAN+rVV10": 208.7, "r²SCAN": 215.9, "PBEsol": 195.1, "LDA": 201.2, "HSE06": 211.0}, {"member": "P", "r²SCAN+rVV10": 357.7, "r²SCAN": 363.9, "PBEsol": 335.2, "LDA": 341.7, "HSE06": 368.8}], "agreement": {"margin": 2.0, "all methods": {"on_each_member's_sign": {"agree": 3, "disagree": 0}, "on_each_pair's_order": {"agree": 2, "disagree": 0, "too_close_to_tell": 1}}, "r²SCAN against r²SCAN+rVV10": {"on_each_member's_sign": {"agree": 3, "disagree": 0}, "on_each_pair's_order": {"agree": 2, "disagree": 0, "too_close_to_tell": 1}, "mean_difference": 6.8, "mean_absolute_difference_as_percent_of_the_mean_size": 2.6, "mean_absolute_difference_in_changes_between_members_as_percent_of_their_mean_size": 0.7}, "PBEsol against r²SCAN+rVV10": {"on_each_member's_sign": {"agree": 3, "disagree": 0}, "on_each_pair's_order": {"agree": 2, "disagree": 0, "too_close_to_tell": 1}, "mean_difference": -16.9, "mean_absolute_difference_as_percent_of_the_mean_size": 6.5, "mean_absolute_difference_in_changes_between_members_as_percent_of_their_mean_size": 6.0}, "LDA against r²SCAN+rVV10": {"on_each_member's_sign": {"agree": 3, "disagree": 0}, "on_each_pair's_order": {"agree": 2, "disagree": 0, "too_close_to_tell": 1}, "mean_difference": -10.8, "mean_absolute_difference_as_percent_of_the_mean_size": 4.2, "mean_absolute_difference_in_changes_between_members_as_percent_of_their_mean_size": 5.7}, "HSE06 against r²SCAN+rVV10": {"on_each_member's_sign": {"agree": 3, "disagree": 0}, "on_each_pair's_order": {"agree": 2, "disagree": 0, "too_close_to_tell": 1}, "mean_difference": 5.03, "mean_absolute_difference_as_percent_of_the_mean_size": 1.9, "mean_absolute_difference_in_changes_between_members_as_percent_of_their_mean_size": 6.3}}}, {"quantity": "the barrier on the lowest free path found, in meV per formula unit", "methods_and_checks": ["DFT, from structures that the learned potential PET-MAD proposed. Each semilocal functional has its own relaxations, and any other method is a single point on those of r²SCAN+rVV10. A barrier is its top over the starting state, so it leaves out the larger climb from any lower structure on the way. On a free path the rows of atoms needn't reverse in step, so its barrier depends on the cell's size. The main method is r²SCAN+rVV10. The other methods have only the saddle that is highest in the main one. Barriers have no measured values. The nearest checks against measurements follow, for r²SCAN+rVV10. The steepest slope of a uniform reversal's energy against its polarisation, in stress-free cells, against alloy films' coercive fields: 4.0 times as large on 9 values (mark 50%). This missed our marks. In clamped AlScN it's 6 times. Films switch by nuclei and moving walls. That slope's relative changes, against those of coercive fields: the changes are 39% off; 12 of 14 go the right way. This met our marks."], "members": [{"member": "Nb", "note": "Its own record lists a doubt. The free path's top lies at 3.26 eV a cell in PET-MAD and 3.28 in r²SCAN+rVV10, where an atom has moved 0.64 Å from the path. So the search is a poor guide here, and it wasn't tested that this saddle still joins the two states.", "r²SCAN+rVV10": 68.1, "r²SCAN": 63.5, "PBEsol": 63.3, "LDA": 68.9, "HSE06": 60.8}, {"member": "Ta", "r²SCAN+rVV10": 64.8, "r²SCAN": 59.9, "PBEsol": 60.5, "LDA": 66.3, "HSE06": 57.5}, {"member": "P", "r²SCAN+rVV10": 85.8, "r²SCAN": 82.9, "PBEsol": 86.2, "LDA": 89.6, "HSE06": 86.8}], "agreement": {"margin": 2.0, "all methods": {"on_each_member's_sign": {"agree": 3, "disagree": 0}, "on_each_pair's_order": {"agree": 3, "disagree": 0}}, "r²SCAN against r²SCAN+rVV10": {"on_each_member's_sign": {"agree": 3, "disagree": 0}, "on_each_pair's_order": {"agree": 3, "disagree": 0}, "mean_difference": -4.13, "mean_absolute_difference_as_percent_of_the_mean_size": 5.7, "mean_absolute_difference_in_changes_between_members_as_percent_of_their_mean_size": 9.5}, "PBEsol against r²SCAN+rVV10": {"on_each_member's_sign": {"agree": 3, "disagree": 0}, "on_each_pair's_order": {"agree": 3, "disagree": 0}, "mean_difference": -2.9, "mean_absolute_difference_as_percent_of_the_mean_size": 4.3, "mean_absolute_difference_in_changes_between_members_as_percent_of_their_mean_size": 24.8}, "LDA against r²SCAN+rVV10": {"on_each_member's_sign": {"agree": 3, "disagree": 0}, "on_each_pair's_order": {"agree": 3, "disagree": 0}, "mean_difference": 2.03, "mean_absolute_difference_as_percent_of_the_mean_size": 2.8, "mean_absolute_difference_in_changes_between_members_as_percent_of_their_mean_size": 14.3}, "HSE06 against r²SCAN+rVV10": {"on_each_member's_sign": {"agree": 3, "disagree": 0}, "on_each_pair's_order": {"agree": 3, "disagree": 0}, "mean_difference": -4.53, "mean_absolute_difference_as_percent_of_the_mean_size": 7.1, "mean_absolute_difference_in_changes_between_members_as_percent_of_their_mean_size": 39.5}}}, {"quantity": "the polarisation that reverses by the layered hexagonal structure, in μC/cm²", "methods_and_checks": ["DFT, from structures that the learned potential PET-MAD proposed. Each semilocal functional has its own relaxations, and any other method is a single point on those of r²SCAN+rVV10. The nearest checks against measurements follow, for r²SCAN+rVV10. The polarisation, against the remanent one of AlScN, AlBN, AlYN, AlGdN, GaScN and ZnMgO films: 7% off on 15 values (mark 10%); the changes are 37% off; 6 of 6 go the right way. This met our marks."], "members": [{"member": "Nb", "r²SCAN+rVV10": 116.7, "r²SCAN": 116.0, "PBEsol": 116.0, "LDA": 118.5}, {"member": "Ta", "r²SCAN+rVV10": 115.7, "r²SCAN": 115.0, "PBEsol": 115.1, "LDA": 117.7}, {"member": "P", "note": "No value, for a reason that its own record gives."}], "agreement": {"margin": 0.3, "all methods": {"on_each_member's_sign": {"agree": 2, "disagree": 0}, "on_each_pair's_order": {"agree": 1, "disagree": 0}}, "r²SCAN against r²SCAN+rVV10": {"on_each_member's_sign": {"agree": 2, "disagree": 0}, "on_each_pair's_order": {"agree": 1, "disagree": 0}, "mean_difference": -0.7, "mean_absolute_difference_as_percent_of_the_mean_size": 0.6, "mean_absolute_difference_in_changes_between_members_as_percent_of_their_mean_size": 0.0}, "PBEsol against r²SCAN+rVV10": {"on_each_member's_sign": {"agree": 2, "disagree": 0}, "on_each_pair's_order": {"agree": 1, "disagree": 0}, "mean_difference": -0.65, "mean_absolute_difference_as_percent_of_the_mean_size": 0.6, "mean_absolute_difference_in_changes_between_members_as_percent_of_their_mean_size": 10.0}, "LDA against r²SCAN+rVV10": {"on_each_member's_sign": {"agree": 2, "disagree": 0}, "on_each_pair's_order": {"agree": 1, "disagree": 0}, "mean_difference": 1.9, "mean_absolute_difference_as_percent_of_the_mean_size": 1.6, "mean_absolute_difference_in_changes_between_members_as_percent_of_their_mean_size": 20.0}}}]}